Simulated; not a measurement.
{"material": "amorphous SiO₂/largely crystalline HfO₂ with an oxide layer of Mo, at 3.6×10¹⁴ cations/cm²", "family": "thinner and thicker dipole layers between amorphous silica and largely crystalline hafnia", "design": {"dopant": "Mo", "codopant": null, "share": 50, "cations": 4}, "added_cations_1e14_per_cm2": {"Mo": 3.63}, "method": "Learned potentials made this structure. NEP89 quenched the two films, and PET-MAD relaxed them, and then, with every mass set to 25 u, melted the middle of the stack at 5000 K, held it at 3200 K for 4.5 ps, cooled it to 1400 K in 9 ps and then to 100 K, and relaxed it. r²SCAN at 500 eV (PAW, Γ point, dipole correction) then relaxed it for up to 12 steps, towards 0.12 eV/Å. Atoms tagged 0 stayed where the potentials put them, and those tagged 2 moved as one body. The undoped stacks' and crystalline oxides' values were calculated beforehand in the DFT code, with the same PAW files. A threshold shift is the vacuum step of a blank, which is the same stack with a layer of HfO₂, less this stack's. The blank's layer has as many cations as this one. What HSE06 adds to the blank is taken from a blank with eight. No cell was tested for whether bonds still join the silica to the hafnia.", "check_against_measurements": "At this dose the method failed its check. With La, Al and Y, mean shifts from the blank were 0.165 V off, where predicting no shift gives 0.166, though the three came out in the measured order. From the stack with no layer, which wasn't the check's zero, they were 0.05 V off. The measured values were interpolated or scaled from other doses, and the other elements and quantities are unchecked at this one. No measured shift was compared for Mo.", "limits": "There is no silicon channel, gate metal or fixed charge, and the layer was put at the interface by hand. The potentials have no explicit long-range electrostatics. PET-MAD's energies favour large dipoles more than r²SCAN's do, so it probably exaggerates differences between layers. The slab's free faces can set its gap. The melt's height is fixed by an assumed volume for each oxide, which the added thickness mostly repeats.", "note": "This is one small glass. Its step scatters from glass to glass by 0.6 to 1.2 V, depending on the layer, so only the mean of many is a prediction. A state's shares are as the DFT code divides it among the atoms, and another division would give other shares.", "zero_of_the_shifts": "The blank only adds HfO₂ to HfO₂, which should shift nothing, yet its vacuum step lies 0.21 ± 0.05 V from that of the stack with no layer, for an unknown cause. So the zero of these shifts is unsure by about that much, and those from the blank were mostly more negative than the measured ones. This layer's mean shift is negative from the blank and positive from the stack with no layer, so the calculation doesn't show which way it moves a threshold.", "r2SCAN": {"vacuum_step_hafnia_less_silica_eV": -2.203, "slab_gap_eV": 2.349, "highest_filled_state_shares": {"O": 0.96, "Si": 0.03, "Hf": 0.01, "Mo": 0.0}, "lowest_empty_state_shares": {"O": 0.36, "Si": 0.0, "Hf": 0.06, "Mo": 0.57}, "threshold_shift_V": 0.543, "largest_force_left_eV_per_angstrom": 0.105, "dopants": {"Mo": {"effective_coordination_number": 4.08, "oxygen_bond_angstrom": 1.803, "share_of_its_oxygens_on_Si": 0.06, "share_of_its_oxygens_on_Hf": 0.71}}, "Si_O_Si_bridges": 46, "oxygens_on_one_Si": 4, "O_O_bonds": 0}, "structure_from_the_learned_potentials": {"cell_angstrom": [10.5, 10.5, 29.0], "elements": "O Si O O O O Si O O O Si O O O Si O O Si O Si O Si O O O Si O Si Si O Si Si O O O O Si O O O O O Si O O O O O Si Si Si Si O O O O O O O O Si O O Si Si Si O O Si O Si O O Hf O Hf Hf Hf Hf O Hf O Hf Hf O O Hf O Hf O Hf O Hf O O Hf O O O Hf O Hf O O O O O O O O O O Hf O O O O O O O O O O O Hf Hf Hf O Hf O O Hf O O O O Hf O Hf O Hf O O O Mo O O O O O O O O Mo Mo O O Mo O O", "tags": "0101000010011010010001010111010000100011110111101101010110111110100100111122112212211212121122221111122122211221212221111222122111121211122221211111111111111111", "positions_angstrom": [[2.121, 7.28, 5.387], [6.475, 9.171, 10.005], [10.264, 1.556, 8.121], [4.935, 2.718, 13.535], [2.691, 8.242, 7.876], [8.355, 8.876, 6.941], [4.831, 10.38, 6.27], [0.05, 10.174, 6.161], [6.653, 0.916, 13.065], [6.27, 8.581, 8.509], [0.687, 0.964, 6.898], [2.413, 9.317, 11.522], [1.474, 2.401, 9.986], [10.127, 7.461, 5.758], [1.319, 8.455, 12.348], [0.096, 8.623, 8.173], [5.405, 4.219, 6.536], [5.133, 5.48, 10.372], [1.073, 3.748, 7.726], [0.381, 2.865, 8.881], [3.674, 9.359, 5.692], [9.238, 3.392, 11.285], [3.021, 3.514, 5.863], [7.83, 8.365, 10.453], [0.8, 4.905, 5.403], [4.146, 3.711, 12.529], [9.158, 3.771, 14.707], [5.166, 1.12, 13.616], [0.868, 6.426, 5.97], [4.862, 4.011, 11.066], [1.425, 3.586, 6.151], [3.498, 0.993, 8.493], [4.831, 1.484, 5.796], [4.603, 10.494, 7.863], [6.859, 0.232, 10.381], [6.742, 6.724, 6.779], [9.913, 8.779, 6.711], [4.023, 2.496, 8.095], [3.526, 0.649, 10.063], [1.791, 4.786, 10.831], [8.494, 9.971, 12.318], [8.445, 4.668, 11.825], [6.857, 8.356, 7.023], [3.849, 6.42, 10.667], [1.852, 6.922, 12.429], [9.678, 3.593, 9.71], [6.422, 6.123, 11.095], [1.055, 6.288, 7.589], [2.294, 6.281, 11.017], [7.453, 5.836, 12.337], [1.317, 7.613, 8.479], [8.769, 8.481, 11.777], [0.813, 2.128, 5.748], [10.375, 8.489, 11.639], [2.126, 0.716, 7.64], [4.181, 0.294, 12.633], [2.776, 2.855, 12.278], [6.137, 9.443, 6.027], [8.376, 2.047, 11.438], [1.453, 7.195, 9.983], [3.821, 10.06, 11.235], [0.131, 3.204, 12.112], [3.863, 5.118, 13.23], [5.452, 5.758, 7.15], [7.595, 0.695, 11.775], [3.242, 7.932, 6.358], [4.287, 6.706, 6.543], [5.028, 9.041, 10.785], [4.372, 2.923, 6.552], [5.309, 5.519, 8.756], [1.553, 3.283, 11.355], [8.319, 7.193, 12.661], [6.314, 9.462, 17.564], [6.207, 8.456, 19.505], [2.565, 3.371, 21.592], [4.315, 4.785, 22.078], [4.382, 5.426, 18.126], [7.607, 5.656, 18.294], [4.315, 10.032, 22.092], [6.069, 5.897, 21.798], [7.702, 0.545, 18.12], [9.564, 3.367, 21.596], [0.815, 4.782, 22.078], [2.434, 8.864, 19.313], [6.169, 4.24, 17.915], [2.564, 0.645, 21.796], [9.626, 3.252, 19.563], [4.314, 8.658, 23.563], [4.973, 6.218, 14.498], [7.811, 3.41, 23.551], [7.552, 8.316, 16.18], [5.835, 1.385, 18.155], [9.566, 2.116, 23.18], [2.564, 8.619, 21.608], [4.311, 3.413, 23.549], [0.816, 10.03, 22.092], [6.1, 7.819, 15.083], [0.632, 4.875, 16.449], [8.984, 3.994, 17.736], [9.577, 8.638, 19.46], [8.981, 9.451, 17.734], [7.817, 4.783, 22.082], [0.814, 6.217, 23.609], [7.998, 2.0, 19.46], [4.315, 0.974, 23.608], [6.062, 3.372, 21.594], [6.062, 8.62, 21.608], [0.385, 4.876, 19.726], [7.837, 4.481, 19.99], [0.816, 0.973, 23.61], [0.818, 3.411, 23.549], [10.204, 0.904, 13.988], [2.565, 7.364, 23.187], [3.37, 2.056, 16.944], [7.82, 6.216, 23.612], [9.565, 0.64, 21.801], [6.067, 0.645, 21.798], [0.463, 2.096, 16.191], [5.864, 6.84, 18.357], [1.218, 8.94, 13.908], [0.844, 2.231, 19.091], [9.566, 5.895, 21.794], [9.563, 8.616, 21.607], [4.315, 6.218, 23.607], [6.027, 3.052, 19.52], [7.814, 10.03, 22.094], [6.065, 2.121, 23.179], [8.042, 7.27, 19.534], [1.29, 5.783, 18.177], [8.342, 6.631, 16.757], [3.984, 2.268, 19.684], [2.566, 2.121, 23.178], [4.385, 9.283, 19.829], [2.564, 5.897, 21.793], [0.753, 9.795, 20.002], [2.734, 0.295, 18.537], [4.488, 0.3, 17.017], [7.815, 0.971, 23.613], [9.566, 7.363, 23.187], [0.815, 8.658, 23.563], [6.067, 7.366, 23.189], [7.712, 9.849, 19.933], [7.81, 8.657, 23.565], [6.614, 5.457, 13.647], [9.922, 0.258, 15.495], [1.446, 7.166, 16.303], [0.625, 7.577, 18.847], [8.611, 1.304, 16.485], [0.914, 9.958, 16.16], [4.993, 0.581, 15.158], [3.459, 7.759, 14.512], [3.324, 9.094, 16.841], [3.001, 6.861, 18.667], [9.97, 3.551, 16.16], [2.184, 8.47, 15.482], [4.721, 4.637, 19.973], [4.417, 5.457, 16.17], [2.628, 2.209, 18.579], [2.635, 4.187, 18.274], [8.806, 9.383, 15.06]]}, "structure_after_r2SCAN": {"cell_angstrom": [10.5, 10.5, 29.0], "elements": "O Si O O O O Si O O O Si O O O Si O O Si O Si O Si O O O Si O Si Si O Si Si O O O O Si O O O O O Si O O O O O Si Si Si Si O O O O O O O O Si O O Si Si Si O O Si O Si O O Hf O Hf Hf Hf Hf O Hf O Hf Hf O O Hf O Hf O Hf O Hf O O Hf O O O Hf O Hf O O O O O O O O O O Hf O O O O O O O O O O O Hf Hf Hf O Hf O O Hf O O O O Hf O Hf O Hf O O O Mo O O O O O O O O Mo Mo O O Mo O O", "tags": "0101000010011010010001010111010000100011110111101101010110111110100100111122112212211212121122221111122122211221212221111222122111121211122221211111111111111111", "positions_angstrom": [[2.121, 7.28, 5.387], [6.533, 9.252, 9.961], [10.264, 1.556, 8.121], [5.019, 2.772, 13.476], [2.691, 8.242, 7.876], [8.355, 8.876, 6.941], [4.831, 10.38, 6.27], [0.05, 10.174, 6.161], [6.672, 0.891, 12.972], [6.27, 8.581, 8.509], [0.687, 0.964, 6.898], [2.502, 9.3, 11.487], [1.472, 2.417, 9.999], [10.127, 7.461, 5.758], [1.391, 8.488, 12.324], [0.096, 8.623, 8.173], [5.405, 4.219, 6.536], [5.164, 5.55, 10.364], [1.073, 3.748, 7.726], [0.381, 2.865, 8.881], [3.674, 9.359, 5.692], [9.268, 3.514, 11.26], [3.021, 3.514, 5.863], [7.912, 8.477, 10.389], [0.8, 4.905, 5.403], [4.189, 3.784, 12.526], [9.432, 4.037, 14.618], [5.215, 1.175, 13.558], [0.868, 6.426, 5.97], [4.905, 4.091, 11.07], [1.425, 3.586, 6.151], [3.498, 0.993, 8.493], [4.831, 1.484, 5.796], [4.603, 10.494, 7.863], [6.926, 0.328, 10.285], [6.742, 6.724, 6.779], [9.913, 8.779, 6.711], [4.023, 2.496, 8.095], [3.553, 0.687, 10.07], [1.867, 4.815, 10.796], [8.639, 10.142, 12.19], [8.56, 4.858, 11.756], [6.857, 8.356, 7.023], [3.887, 6.498, 10.676], [1.886, 6.944, 12.428], [9.689, 3.634, 9.681], [6.459, 6.227, 11.059], [1.055, 6.288, 7.589], [2.331, 6.317, 11.004], [7.527, 5.981, 12.278], [1.317, 7.613, 8.479], [8.848, 8.618, 11.708], [0.813, 2.128, 5.748], [10.451, 8.552, 11.622], [2.126, 0.716, 7.64], [4.168, 0.349, 12.645], [2.807, 2.936, 12.292], [6.137, 9.443, 6.027], [8.32, 2.231, 11.455], [1.458, 7.209, 9.987], [3.876, 10.105, 11.234], [0.155, 3.298, 12.086], [3.94, 5.189, 13.249], [5.452, 5.758, 7.15], [7.638, 0.805, 11.686], [3.242, 7.932, 6.358], [4.287, 6.706, 6.543], [5.128, 9.133, 10.813], [4.372, 2.923, 6.552], [5.309, 5.519, 8.756], [1.588, 3.329, 11.344], [8.34, 7.368, 12.618], [6.597, 9.764, 17.443], [6.505, 8.768, 19.386], [2.85, 3.671, 21.469], [4.6, 5.085, 21.955], [4.662, 5.753, 18.032], [7.894, 5.962, 18.159], [4.6, 10.332, 21.968], [6.354, 6.197, 21.675], [8.003, 0.892, 17.986], [9.848, 3.667, 21.473], [1.1, 5.082, 21.955], [2.711, 9.168, 19.137], [6.435, 4.556, 17.799], [2.849, 0.945, 21.672], [9.906, 3.568, 19.436], [4.598, 8.958, 23.44], [5.087, 6.41, 14.373], [8.096, 3.709, 23.428], [7.697, 8.593, 16.025], [6.126, 1.684, 18.026], [9.85, 2.416, 23.057], [2.849, 8.919, 21.485], [4.596, 3.713, 23.426], [1.101, 10.33, 21.968], [6.285, 7.989, 14.96], [0.87, 5.036, 16.43], [9.234, 4.305, 17.638], [9.865, 8.969, 19.32], [9.309, 9.851, 17.628], [8.102, 5.083, 21.958], [1.099, 6.517, 23.486], [8.282, 2.303, 19.352], [4.6, 1.274, 23.485], [6.347, 3.672, 21.471], [6.347, 8.92, 21.485], [0.674, 5.18, 19.633], [8.106, 4.796, 19.872], [1.1, 1.272, 23.487], [1.102, 3.711, 23.426], [10.495, 1.046, 13.82], [2.85, 7.664, 23.064], [3.694, 2.364, 16.842], [8.105, 6.516, 23.488], [9.85, 0.94, 21.677], [6.352, 0.945, 21.674], [0.835, 2.339, 15.89], [6.14, 7.159, 18.235], [1.314, 9.029, 13.865], [1.083, 2.552, 18.878], [9.851, 6.195, 21.67], [9.848, 8.916, 21.484], [4.6, 6.518, 23.484], [6.308, 3.359, 19.392], [8.098, 10.33, 21.97], [6.35, 2.42, 23.056], [8.33, 7.588, 19.396], [1.548, 6.078, 18.062], [8.587, 6.974, 16.628], [4.272, 2.573, 19.551], [2.851, 2.421, 23.054], [4.67, 9.593, 19.666], [2.848, 6.197, 21.67], [1.043, 10.08, 19.877], [2.996, 0.604, 18.396], [4.711, 0.53, 17.008], [8.1, 1.271, 23.49], [9.851, 7.663, 23.064], [1.1, 8.958, 23.44], [6.352, 7.666, 23.066], [7.989, 10.169, 19.804], [8.095, 8.957, 23.442], [6.714, 5.572, 13.596], [10.217, 0.554, 15.382], [1.739, 7.332, 16.18], [0.868, 7.883, 18.656], [9.02, 1.773, 16.436], [1.179, 10.195, 16.033], [5.103, 0.677, 15.114], [3.682, 8.048, 14.356], [3.522, 9.291, 16.805], [3.257, 7.146, 18.588], [10.224, 3.709, 16.056], [2.41, 8.685, 15.383], [4.998, 4.942, 19.859], [4.592, 5.73, 16.085], [2.911, 2.558, 18.437], [2.922, 4.481, 18.184], [8.908, 9.831, 15.022]]}, "run_times": ["melt and quench of 2 cells with the learned potential PET-MAD, 64 runs (160 atoms): 2,015 to 5,347 s each on 4 vCPUs (AMD EPYC, Intel Xeon).", "r²SCAN relaxation, 128 runs (160 atoms): 120 to 696 s each on 16 vCPUs (AMD EPYC, Intel Xeon).", "HSE06 single point, 4 runs (160 atoms): 704 to 788 s each on 16 vCPUs (AMD EPYC, Intel Xeon)."]}